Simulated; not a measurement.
{"formula": "BaLa5Zn4", "space_group": "P4/mmm", "property": "Bader charges", "method": {"name": "r²SCAN, with Bader's analysis of the density", "program": "our DFT code", "known_error": "In our tests on over 100 crystals, our DFT code's and VASP's mean charges of an element differed by 0.01 e in the median, and by about 0.3 e at most, in perchlorates, where our DFT code's match a calculation with all the electrons."}, "notes": ["Sites are numbered by element in the order of the structure's list, and are given only where an element's atoms differ by 0.05 e or more.", "A Bader charge is not an oxidation state: in a salt it's usually smaller, and in an alloy it also counts how the atoms share the space.", "Our own script averages the atoms' charges, and gives any maximum of the density on a bond between two like atoms of a non-metal or metalloid to those atoms.", "Electrons between the atoms, as in an electride, count as an atom's unless the density has a maximum there."], "caution": "The crystal's structure or ground state is in some doubt; see the notes after the results.", "values": {"mean_charges_e": {"Ba": 0.44, "La": 0.88, "Zn": -1.21}, "charges_of_unlike_sites_e": {"La1": 1.13, "La2": 0.51, "La3": 1.12, "Zn1": -1.28, "Zn2": -1.13}, "mean_basin_volumes_Å3": {"Ba": 42.5, "La": 30.8, "Zn": 28.2}}, "structure": {"cell": {"a": 3.81, "c": 21.323}, "sites": [["Ba", "1a", 0, 0, 0], ["La", "1d", 0.5, 0.5, 0.5], ["La", "2h", 0.5, 0.5, 0.1619], ["La", "2h", 0.5, 0.5, 0.3264], ["Zn", "2g", 0, 0, 0.2403], ["Zn", "2g", 0, 0, 0.4128]], "relaxed_in": "r²SCAN", "starting_structure": "a calculated one from the Alexandria database"}, "ground_state": {"method": "r²SCAN", "program": "our DFT code", "energy_above_hull_meV_per_atom": 39, "magnetic_order": "ferromagnetic", "kind_of_order_is_decided_in_this_method": false}, "notes_on_the_results": {"notes": ["The remaining notes are on the crystal's structure and ground state.", "The magnetic order is undecided, since the lowest states are too close to rank with confidence. DFT often gives a metal weak moments that the real one lacks, so this one's may not be real."]}, "run_times": {"this_property": ["Our DFT code, r²SCAN single point with Bader charges, 2 runs (10 atoms, 324 k-points, spin-polarised): 71 s to 4.1 min each on 16 vCPUs (AMD EPYC)."]}}